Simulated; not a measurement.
{"formula": "Mo4O11", "space_group": "P1", "property": "effective masses", "method": {"name": "r²SCAN+U without spin–orbit coupling or phonons, as the bare bands' conductivity masses, averaged over each edge's carriers at 300 K", "program": "The DFT code and BoltzTraP2 26.3.1", "known_error": "We have no test on magnets, whose masses depend strongly on the functional and the U."}, "notes": ["A carrier's mass is the harmonic mean over directions.", "The distance to the next band is the least at one k-point, among the states within 0.1 eV of the edge.", "The moments are held in their order, which a real crystal may have lost at 300 K. Another order, even of nearly the same energy, can halve or double a heavy mass.", "These masses can depend strongly on the U, and with the same U two codes differed by a quarter in one of our tests. Real carriers in such a crystal may hop as small polarons, which are left out.", "The remaining notes are on the crystal's structure and ground state.", "The gap in r²SCAN+U may be too narrow, but a U on Mo or W can also open a gap in a crystal that is really a metal.", "r²SCAN+U can choose the wrong magnetic order, or give one to a crystal that really has none.", "With a U, an order of the d orbitals can distort a crystal far more than it really does."], "values": {"electron_mass_mₑ": 0.91, "electron_masses_by_direction_mₑ": {"along [1−10]": 0.32, "at 15° from [110]": 6.9, "at 9° from the normal to the ab plane": 23}, "electron_density_of_states_mass_mₑ": 2.7, "effective_density_of_conduction_states_at_300_K_per_cm3": 1.1e+20, "distance_to_the_next_conduction_band_of_its_spin_eV": 0.2, "hole_mass_mₑ": 1.4, "hole_masses_by_direction_mₑ": {"along [110]": 0.52, "at 17° from [1−10]": 7.5, "at 10° from the normal to the ab plane": 27}, "hole_density_of_states_mass_mₑ": 3.0, "effective_density_of_valence_states_at_300_K_per_cm3": 1.3e+20, "distance_to_the_next_valence_band_of_its_spin_eV": 0.08}, "structure": {"cell": {"a": 5.533, "b": 6.814, "c": 12.38, "alpha": 86.45, "beta": 89.72, "gamma": 89.97}, "sites": [["Mo", "1a", 0, 0, 0], ["Mo", "1a", 0.0015, 0.314, 0.239], ["Mo", "1a", 0.0042, 0.6648, 0.7669], ["Mo", "1a", 0.0079, 0.3344, 0.5328], ["Mo", "1a", 0.5015, 0.3453, 0.8849], ["Mo", "1a", 0.5056, 0.6614, 0.1246], ["Mo", "1a", 0.5082, 0.0005, 0.657], ["Mo", "1a", 0.5137, 0.6814, 0.4186], ["O", "1a", 0.0014, 0.8345, 0.8954], ["O", "1a", 0.0065, 0.1137, 0.1556], ["O", "1a", 0.0081, 0.2265, 0.3775], ["O", "1a", 0.009, 0.4999, 0.6365], ["O", "1a", 0.245, 0.1522, 0.9591], ["O", "1a", 0.249, 0.1804, 0.5743], ["O", "1a", 0.2538, 0.4628, 0.2081], ["O", "1a", 0.2574, 0.4891, 0.8332], ["O", "1a", 0.2631, 0.8107, 0.0831], ["O", "1a", 0.2643, 0.5296, 0.4487], ["O", "1a", 0.269, 0.8431, 0.7014], ["O", "1a", 0.5054, 0.769, 0.2799], ["O", "1a", 0.5059, 0.8801, 0.5032], ["O", "1a", 0.5086, 0.1673, 0.7634], ["O", "1a", 0.5118, 0.496, 0.0195], ["O", "1a", 0.7386, 0.4525, 0.2123], ["O", "1a", 0.7522, 0.152, 0.9613], ["O", "1a", 0.7528, 0.4917, 0.8297], ["O", "1a", 0.753, 0.8469, 0.6974], ["O", "1a", 0.7544, 0.1906, 0.5715], ["O", "1a", 0.7588, 0.8066, 0.0875], ["O", "1a", 0.7783, 0.5447, 0.4451]], "relaxed_in": "r²SCAN+U (U = 2.7 eV on Mo)", "starting_structure": "a calculated one from the Open Quantum Materials Database"}, "ground_state": {"method": "r²SCAN+U", "program": "dft", "energy_above_hull_meV_per_atom": 4, "magnetic_order": "antiferromagnetic"}, "notes_on_the_results": {"notes": ["The magnetic cell is twice as large as the crystal's primitive cell. That folds the bands, so the next band can be the same one, brought from another wavevector.", "The remaining notes are on the crystal's structure and ground state.", "The crystal's relaxation began in space group P2_1 with 30 atoms in the primitive cell, and didn't keep that symmetry."]}, "run_times": {"this_property": ["r²SCAN+U single point with band energies, 8 runs (60 atoms, 60 k-points, spin-polarised): from 8.3 min (bands at 38 k-points) to 29 min (bands at 160 k-points) on 16 vCPUs (Intel Xeon), summing to 2.3 h.", "BoltzTraP2, band interpolation and Boltzmann transport (60 atoms, 16 bands, 769 irreducible k-points): 31 s on 4 vCPUs (AMD EPYC).", "Together these used 37 vCPU-hours."]}}